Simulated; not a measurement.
{"formula": "Ag2SnSe2S", "space_group": "Cmc2_1", "property": "point defect", "of": {"defect": "Sr on Ag's site"}, "method": {"name": "r²SCAN+rVV10 supercell at one k-point, searched from several starting structures in PBEsol, corrected for its size, and set against HSE06's band edges", "program": "VASP 6.6.1, with our DFT code for the band edges and the permittivity, and pydefect 0.10.1 for the correction", "known_error": "Twenty donors' levels were 0.15 eV from measured ones on average, but the seven deeper than 0.1 eV were 0.4 off and the worst 1.4; formation energies were 0.5 eV off for Schottky and Frenkel pairs, nearly all in halides, and a like calculation of neutral oxygen vacancies was 0.8 eV off."}, "notes": ["The remaining notes are on the crystal's structure and ground state.", "r²SCAN+rVV10 puts Cu's and Ag's filled d levels too high, so such a compound's gap is typically 0.6 to 1.1 eV too narrow, and can close."], "caution": "Some of these results are doubtful; see the notes after them.", "structure": {"cell": {"a": 12.493, "b": 7.324, "c": 6.826}, "sites": [["Ag", "8b", 0.1465, 0.1598, 0], ["Sn", "4a", 0, 0.3315, 0.4779], ["Se", "8b", 0.1699, 0.178, 0.3801], ["S", "4a", 0, 0.3517, 0.8466]], "relaxed_in": "r²SCAN+rVV10", "starting_structure": "a calculated one from the Alexandria database"}, "values": {"stable_charges": null, "transition_levels": null, "formation_energy_with_fermi_level_at_valence_band_top_eV": null, "formation_energy_with_fermi_level_in_mid_gap_eV": null}, "ground_state": {"method": "r²SCAN+rVV10", "program": "our DFT code", "energy_above_hull_meV_per_atom": 39, "magnetic_order": "none"}, "notes_on_the_results": {"notes": ["Charges from +1 to −1 were calculated, in a supercell of 48 atoms whose images lie 10.0 Å apart. There, at one mean-value k-point, away from Γ, VASP relaxed ten defect structures with PBEsol, and then, with r²SCAN+rVV10, the best at each charge that the defect held. A relaxation stops, often at its first step in the second functional, once it is predicted to gain under 4 meV more in the first or 8 meV in the second, and that gain is counted. One that runs out of steps may have up to 50 meV left. The size correction (after Kumagai and Oba) uses a static permittivity of 10.4 to 13.2 by axis, from our DFT code's perturbation theory with r²SCAN. That functional gives this crystal a direct gap of only 0.35 eV, so the permittivity is a rough one, from a coarse k-mesh that avoids the points of high symmetry.", "The band edges are HSE06's, by our DFT code, 0.8 eV apart. Aligned by the mean electrostatic potential, HSE06's valence-band top lies 0.38 eV below r²SCAN+rVV10's, and its conduction-band bottom 0.22 eV above r²SCAN+rVV10's, whose gap is 0.21 eV with the supercell's settings. These values leave out spin–orbit coupling, which hardly changes the ground state's gap. Unless it is said below, a deep level stays put while those edges move, so its depth changes by that edge's shift.", "The defect's levels aren't settled, since at a charge of −1 the whole cell rearranged. Started from the same rearrangement, the perfect supercell gains nothing that matters in PBEsol, so the rearrangement is the defect's own, and reaches too far for this cell.", "The study goes on without counting those runs of the defect, so none of the numbers below is settled. That leaves no calculated state at a charge of −1, though one there may be stable. It may lie far lower, so any formation energy below may be far too high, and any charge beyond those that were calculated is a guess. As the Fermi level rises through the gap, the defect's charge goes from +1 to 0. (+1/0) is shallow: no deeper state of its electron was found, and a hydrogen-like model with a calculated band mass of 0.1 free-electron masses binds it by roughly 0.011 eV.", "At a charge of +1, it has 4 Se at 2.91 to 3.49 Å and 1 S at 2.91 Å, where Ag had 1 S at 2.53 Å and 3 Se at 2.61 to 2.71 Å, and lies 0.6 Å off the site.", "Formation energy, not settled: 0.89 eV with the Fermi level in mid-gap (0.48 eV at the valence-band top and 1.29 eV at the conduction-band bottom), under the conditions of growth that favour the defect most, with chemical potentials, counted from the elements at 0 K, of −4.82 eV for Sr and −0.10 eV for Ag, in equilibrium with solid SnS₂ from the Materials Project, solid SnSe₂ from the Materials Project, solid Ag₈SnSe₆ from the Materials Project, solid AgSnSe₂ from the Materials Project and solid SrSnS₃ from the Materials Project. These energies put the crystal 39 meV per atom above its competing phases of other formulas, so it is taken as level with them, which narrows the chemical potentials' range or fixes them.", "At a charge of −1 at least one starting structure didn't settle, or rearranged the whole cell, and is left out.", "These further numbers aren't settled. A state at a charge of −1 isn't counted, since the whole cell rearranged. If it is counted, then by r²SCAN+rVV10's own states, at +1, 0 and −1, (+1/−1) lies 0.09 eV below the conduction-band bottom.", "With so narrow a gap in r²SCAN the bands are far from parabolic, so the band mass is rough, and so is a shallow level's depth. Only the nearest neighbours are listed, so longer bonds may be left out."]}, "run_times": {"this_property": ["Our DFT code, r²SCAN single point, 2 runs (12 atoms): 26 s (36 k-points) and 39 s (120 k-points) on 4 vCPUs (Intel Xeon).", "Our DFT code, r²SCAN single point with band energies (12 atoms, 72 k-points, bands at 84 k-points): 13 s on 16 vCPUs (AMD EPYC).", "Our DFT code, r²SCAN single point with band energies, 2 runs (12 atoms): 22 s (64 k-points, bands at 4 k-points) and 36 s (72 k-points, bands at 8 k-points) on 4 vCPUs.", "Our DFT code, HSE06 single point with band energies, 2 runs (12 atoms, 60 k-points): 3.0 min (bands at 1 k-point) and 5.2 min (bands at 5 k-points) on 16 vCPUs (AMD EPYC).", "Our DFT code, HSE06 single point (12 atoms, 60 k-points): 1.9 min on 16 vCPUs (AMD EPYC).", "Our DFT code, r²SCAN DFPT permittivity and Born charges with their ground state (12 atoms, 36 k-points): 4.1 min on 16 vCPUs (AMD EPYC).", "Our DFT code, r²SCAN DFPT Γ-point phonons with their ground state (12 atoms, 36 k-points): 16 min on 16 vCPUs (AMD EPYC).", "pydefect, finite-size charge corrections, 15 runs: 2 to 3 s each on 4 vCPUs (Intel Xeon), summing to 36 s.", "Its runs, timed or not, include those on the perfect crystal, and any on an element, but not those behind its hull of competing phases."]}}